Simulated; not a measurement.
{"formula": "Mn2Ir6B", "space_group": "Fm-3m", "property": "magnetocrystalline anisotropy and orbital moments", "method": {"name": "r²SCAN with spin–orbit coupling, in the projected form, by second variation, summed by tetrahedra", "program": "dft", "known_error": "On 20 ferromagnetic metals in our tests, given their measured structures and orders, it had the measured easy direction for 16 and the anisotropy constant within a factor of two for 10, but another order can reverse its sign. r²SCAN has no unique form for spins that can tilt. On 60 random magnets with small cells, in the DFT code but with smearing, older PAW data and coarser k-meshes, the spin–orbit part in its multicollinear form, which we trust less, differed from the projected form's by a median of 21%, and had the other sign for 6. In the projected form, second variation came within 10% of self-consistent runs for 56 of the 58 of those that had both."}, "notes": ["With so heavy an element, second variation can be a third off a self-consistent result.", "The anisotropy is for 0 K, and includes the dipolar energy. We haven't tested the orbital moments against measurements.", "The remaining notes are on the crystal's structure and ground state.", "r²SCAN can give a metal moments that are too large, or that the real one lacks, and can choose the wrong order."], "values": {"anisotropy_constant_MJ_per_m3": -17.8, "anisotropy_energy_meV_per_magnetic_atom": -6.8, "easy_plane_at_right_angles_to": "c", "direction_is_clear_of_the_k_point_error": true, "orbital_moments_μB": {"spins along c": {"Mn": 0.057, "Ir": -0.043}, "spins along a": {"Mn": 0.066, "Ir": -0.037}}}, "structure": {"cell": {"a": 7.885}, "sites": [["Mn", "8c", 0.25, 0.25, 0.25], ["Ir", "24e", 0.2603, 0, 0], ["B", "4a", 0, 0, 0]], "relaxed_in": "r²SCAN", "starting_structure": "a calculated one from the Alexandria database"}, "ground_state": {"method": "r²SCAN", "program": "dft", "energy_above_hull_meV_per_atom": 35, "magnetic_order": "antiferromagnetic"}, "notes_on_the_results": {"notes": ["In the calculated order, spins are opposed in 1/3 of the Mn–Mn pairs at 3.94 Å and in 2/3 at 5.58 Å. The real crystal's pattern can be another.", "Spin–orbit coupling is added to the collinear state by second variation. In r²SCAN the spin moments within atomic spheres are Mn ±3.91; Ir ±0.05 and 0.00 μB.", "The spins lie in the plane at right angles to c. Along c they cost 6.80 meV per magnetic atom more, so K = −17.76 MJ/m³, to within about 0.33 from the k-points and how they are summed. The order has less symmetry than the crystal, and this is for the domain whose spins are reversed by the shortest step along [011] and kept by that along [110].", "In meV per magnetic atom, the energy along a less that along c is made of −6.44 from spin–orbit coupling in second variation with smearing, −0.25 from removing the smearing and −0.10 from the dipolar fields between the atoms (without a sample's shape). Half the change in each element's spin–orbit energy is Mn +0.14, Ir −5.03, B +0.00. That splits what two elements cause together equally between them, and would add up to the first part if second order were exact.", "Orbital moments are means over a site's atoms, projected on orthogonalised (Löwdin) atomic orbitals, in second variation, and positive where parallel to the atom's spin.", "The dipolar part is summed over the spin density of the run without spin–orbit coupling. It leaves out each atom's field on itself, taking an atom to be all the points that lie nearest to it.", "In its projected form, r²SCAN sees the spin density only along the direction that is being tested, so a tilt of the spins away from that direction has no exchange field.", "The finest k-mesh has 1,960 points. The directions' energies are summed on it by tetrahedra, which have no smearing but converge more slowly with the k-mesh. The density, the spin and orbital moments and the elements' shares have a Gaussian smearing of 0.1 eV. The PAW data and the cutoff, of 627 eV, are the defaults of the DFT code."]}, "run_times": {"this_property": ["r²SCAN single point (18 atoms, 245 k-points, spin-polarised): 51 s on 8 vCPUs (Intel Xeon).", "NumPy and SciPy, dipolar sum over the spin density: 13 s on 8 vCPUs (Intel Xeon).", "r²SCAN single point with force-theorem magnetic anisotropy, continued from the converged state (18 atoms, 245 k-points, 1,960-point k-mesh for the non-self-consistent bands, spin-polarised): 15 min on 8 vCPUs (Intel Xeon).", "Together these used 2.2 vCPU-hours."]}}